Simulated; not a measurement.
{"fragment": "N2H4", "formula": "H4N2", "face": "Rh(100)", "about": "Part of a network of reactions for the thermal atomic layer deposition of Rh on itself. The slab was cut from the crystal at rev-vdW-DF2's lattice (a = 3.811 Å), and is 7.6 Å thick, with its lowest 60% of atoms held. In rev-vdW-DF2 its surface energy is 14% above that of the lowest face that was tried, (111). In rev-vdW-DF2's tests of this slab with Cl, CO and an adatom, a finer k-mesh than the energies' moved an energy of adsorption by up to 0.01 eV (0.6%), a wider cell (where the site was the same) by 0.007 eV (0.4%), and more held layers by 0.02 eV (1.1%), where the percentages are of those energies' mean size.", "method": "Plane-wave PAW DFT. rev-vdW-DF2 made the structures and vibrations, from starts that learned potentials proposed, and r²SCAN+rVV10, optB88-vdW and RPBE are single points on those structures. optB88-vdW is close kin to rev-vdW-DF2, so their agreement shows little, and RPBE has no dispersion, so it binds large fragments too weakly. A star marks what is adsorbed. Each fragment is alone in its cell on a clean face, where a film that grows is crowded and rough. Energies are electronic, with no zero-point energy unless they say so. The slab is Rh80, with its lowest 48 atoms held, in a cell of 1.16 nm² by 22.5 Å, with a dipole correction. Its k-mesh is 2×2 shifted for structures and 3×3 for energies, which are extrapolated from a Gaussian smearing of 0.2 eV. Each energy had a search for lower electronic states. rev-vdW-DF2's also tested for a magnet, and the other methods have spin only where it found one. Free molecules and solids were relaxed in rev-vdW-DF2 too, in cells and meshes of their own, and each method has one cutoff for them and the slab. Atoms count as bonded within 1.22 times the sum of their covalent radii plus 0.1 Å, and hollows of different stacking aren't told apart. Wavenumbers are with the slab held still, so by the reduced mass the stretch of a bond to one of its atoms is too low, by up to about half where that atom is much the lighter.", "search": "The learned potential PET-MAD relaxed 40 starts, which were made by docking it at random sites. It then tried 16 changes to the lowest. Another learned potential relaxed 96 more starts. DFT relaxed 3 of the proposed structures.", "known_errors": ["Against 9 binding energies of H, O and small molecules on Ru, Rh and Ir, derived from measurements, the mean absolute error was 0.33 eV (29% of the mean size) in rev-vdW-DF2, 0.49 (43%) in r²SCAN+rVV10, 0.33 (29%) in optB88-vdW and 0.29 (25%) in RPBE. In rev-vdW-DF2, all of them were too strong. RPBE's error is mostly that of NH₃ and two alkanes, which it binds too weakly or not at all. In rev-vdW-DF2, 7 differences between them of over 0.2 eV (0.61 on average) were 25% off, and 100% had the right sign. So rev-vdW-DF2 missed our pass mark (0.2 eV and 25%, with differences under 50% off and 85% right in sign). Trends between faces are barely tested. No measured case had a halogen, a precursor or a large ligand, or was on Mo or a compound.", "A random 75 early fragments were searched again, about three times as hard and from another seed. In rev-vdW-DF2 that found a state over 0.1 eV lower (3% of a mean formation energy) in 6 of them, by at most 0.8 eV. The larger ones among them had had about 50 to 65 starts on PET-MAD, where later ones have 112."], "adsorption_energy_eV": {"reaction": "N2H4(g) → N2H4*", "rev-vdW-DF2": -1.68, "r²SCAN+rVV10": -1.89, "optB88-vdW": -1.65, "RPBE": -0.76, "range": "1.13 eV, 76% of their mean size (0.24 eV without RPBE)", "signs": "agree"}, "formation_energy_eV": {"reaction": "2 NH3(g) → N2H4* + H2(g)", "rev-vdW-DF2": 0.22, "r²SCAN+rVV10": 0.16, "optB88-vdW": 0.23, "RPBE": 1.26, "range": "1.10 eV, 235% of their mean size (0.07 eV without RPBE)", "signs": "agree"}, "desorption": {"about": "Whole, by detailed balance with an ideal gas, assuming that every collision sticks with no barrier, on 15 sites a nm². It may react sooner. The adsorbate's atoms vibrate harmonically on a rigid slab, with imaginary modes and those under 50 cm⁻¹ raised to that, which understates the entropy of what is loosely bound.", "°C": [200, 300, 400], "rev-vdW-DF2_zero_point_change_on_adsorbing_eV": 0.08, "free_energy_of_adsorption_at_10_Pa_eV": {"rev-vdW-DF2": [-0.39, -0.13, 0.12], "r²SCAN+rVV10": [-0.6, -0.34, -0.09], "optB88-vdW": [-0.36, -0.1, 0.15], "RPBE": [0.54, 0.79, 1.05]}, "log10_rate_constant_per_s": {"rev-vdW-DF2": [0.0, 3.0, 5.0], "r²SCAN+rVV10": [-2.2, 1.1, 3.4], "optB88-vdW": [0.3, 3.2, 5.2], "RPBE": [9.9, 11.1, 11.9], "range": [12.1, 10.0, 8.5], "range_without_RPBE": [2.5, 2.1, 1.8]}}, "in_rev-vdW-DF2": {"bonded": "N to 1 Rh (×2)", "bonds_to_the_slab_Å": {"N1–Rh(s)": [2.15], "N4–Rh(s)": [2.15]}, "own_bonds_Å": {"N1–H2": 1.03, "N1–H3": 1.03, "N1–N4": 1.46, "N4–H5": 1.03, "N4–H6": 1.03}, "bader_charge_e": 0.24, "bader_charges_e": {"N1": -0.66, "H2": 0.39, "H3": 0.4, "N4": -0.66, "H5": 0.39, "H6": 0.4}, "work_function_eV": {"clean": 5.37, "with_it": 4.12}, "d_band_centre_of_the_bonded_atoms_when_clean_eV": -1.69, "largest_move_of_a_slab_atom_Å": 0.12, "wavenumbers_cm-1": "88 144 171 306 372 502 567 876 1032 1041 1153 1322 1537 1547 3243 3245 3349 3354", "poses_and_their_eV_above_it_on_the_structures_mesh": [["N to 1 Rh (×2)", 0.0], ["N to 1 Rh", 0.26]], "structure_Å": "N1 0.00 0.00 2.11; H2 0.43 -0.55 2.86; H3 -1.02 0.02 2.22; N4 0.47 1.38 2.11; H5 0.04 1.93 2.86; H6 1.49 1.36 2.22; Rh(s) 0.24 -0.73 0.09; Rh(s) 0.23 2.10 0.09"}, "run_times": ["a search for a fragment's poses with the learned potential PET-MAD (86 atoms): 205 s on 16 vCPUs (Intel Xeon).", "relaxations with a learned potential, and not DFT (86 atoms): 20 s on one shared H100.", "rev-vdW-DF2 relaxation of a slab, 4 runs (80 to 86 atoms): 67 to 162 s each on 16 vCPUs (AMD EPYC, Intel Xeon).", "rev-vdW-DF2 single point on a slab, with a search for lower electronic states, 3 runs (80 to 86 atoms): 26 to 531 s each on 16 vCPUs (AMD EPYC).", "r²SCAN+rVV10 single point on a slab, with a search for lower electronic states, 2 runs (80 to 86 atoms): 309 to 351 s each on 16 vCPUs (Intel Xeon).", "optB88-vdW single point on a slab, with a search for lower electronic states, 2 runs (80 to 86 atoms): 48 to 98 s each on 16 vCPUs (AMD EPYC, Intel Xeon).", "RPBE single point on a slab, with a search for lower electronic states, 2 runs (80 to 86 atoms): 41 to 48 s each on 16 vCPUs (AMD EPYC, Intel Xeon).", "rev-vdW-DF2 force constants of an adsorbate by finite differences in the DFT code (86 atoms): 597 s on 16 vCPUs (AMD EPYC)."]}